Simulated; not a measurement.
{"film": "amorphous In–Ga oxide (In:Ga = 2:1)", "defect": "one H in an oxygen vacancy", "method": "Plane-wave PAW DFT in VASP 6.6.1, with the potentials In_d, Ga_d_GW, Zn, O and H, at 450 eV, in a periodic amorphous cell of about 72 metal atoms, made self-consistent at the one k-point (¼, ¼, ¼). Each run begins with a rough one in PBEsol, which in a charged cell gives a BRMIX warning, as it starts from neutral atoms. Every run is a single point at a structure that r²SCAN relaxed in our DFT code, in a cell that a learned potential had quenched. A defect's structure is a minimum from a search about one site. It needn't be the lowest there, nor its charge the stable one. The cell has one defect for about 100 O, and a uniform background cancels any charge. Its O are matched to the perfect film's by the least movement, which also names any vacant site, and a distance from the defect is from the nearest of that site and its H. r²SCAN and LAK are meta-GGAs, and HSE06 is a screened hybrid. A quadrupole coupling, as NMR sees it, is C_Q = eQV_zz/h, where V_zz is the largest principal value in size of the electric field gradient at the nucleus, with the atoms at rest and no spin. η is that tensor's asymmetry, from 0 to 1, and near 1 the sign of C_Q means little. Q is 2.85783 for ²H, −25.58 for ¹⁷O, 772 for ¹¹⁵In, 107 for ⁷¹Ga and 122 for ⁶⁷Zn, in mb (Pyykkö, Mol. Phys. 116, 1328, 2018), the last good to 8%. The cores are frozen, so their polarisation is left out. The atoms described are any H, any hydroxyl's O, the nearest metal to any H on metal and, where electrons are trapped, the nearby metal or pair of metals whose spheres gain most s electrons in r²SCAN. Beside an H, those must also match the metals that hold the electrons in our DFT code. If that leaves no O or no metal, the most changed one is added, which is that within 4 Å whose 1s level the defect moves most, up or down. In, Ga and Zn count as bonded to O within 2.65, 2.35 and 2.5 Å, and to H within 2.45, 2.2 and 2.25, and H to O within 1.3.", "film's_making": "The film is modelled by 8 cubic, periodic and stoichiometric cells of 180 atoms, with no surface and no hydrogen of their own. A learned potential cooled each from a melt, at 10 K/ps from 1,900 to 700 K, at no pressure. r²SCAN relaxed the cells to zero pressure, though a cube keeps a shear stress of about 1 GPa, and aged them: it put a vacancy (neutral, and +2) or a proton at each O, or a hydride beside each metal atom, relaxed, undid that and relaxed again, and kept any form that was over 0.04 eV lower with no O–O or metal–metal bond. A wider search can still find lower ones. A sputtered or ALD film isn't made so, and its structure may differ.", "known_errors": "Against PySCF's r²SCAN with all electrons in 11 small molecules, the gradients at In, Ga and Zn were on average 10 to 12% too small with the usual potentials, and 2 to 4% with semicore ones, which free the next s and p shells. With either they were about 4% too small at O, and 3% too large at H. In four cells of amorphous InGaZnO₄, semicore potentials raised In's by 10%, Ga's by 9% and Zn's by 4%. No value here is corrected for that. In five defects' cells with the usual potentials, a cutoff of 600 eV or four k-points moved an element's in r²SCAN by under 1% on average. No larger cell was tried, and no second code has repeated a film.", "lab_check": "Against seven measured couplings of Zn, Ga and O in crystalline oxides and hydroxides, r²SCAN's median miss was 20%, which misses our bar of 15%, LAK's 20% and HSE06's 18%. r²SCAN's were 20 to 26% too small at three Ga, 43% at the one Zn, and up to 17% too large at three O. With semicore potentials, which we tried afterwards, its median miss was 18%. We found none at In or H, or in a film.", "series": "Quadrupole couplings: single H atoms in oxygen vacancies in amorphous In–Ga oxide (In:Ga = 2:1)", "cell": {"name": "cell 5, site 170", "atoms_with_no_defect": "In48 Ga24 O108", "side_Å": 13.2, "film's_density_g/cm³": 6.44}, "charge": "+1", "hydrogen_is": "H on metal", "metals_about_the_vacant_site_in_the_perfect_film": "InGa2", "atoms_within_4_Å_of_the_defect_or_described_below,_by_their_numbers_in_this_cell,_xyz_in_Å": "the vacant site: 0.01 -0.33 -1.02; H 179: 0.00 0.00 0.00; In 9: 1.30 -1.14 -1.33; Ga 68: -1.44 -0.78 0.18; O 109: -0.72 -1.90 -1.25; O 113: 2.53 -0.07 0.16; O 129: -1.97 0.21 1.81; O 138: 0.82 -0.28 2.56; Ga 60: 2.07 0.87 1.70; O 95: -2.78 0.10 -0.82; O 81: -0.33 2.75 -0.70; O 91: 1.06 -0.67 -3.72; O 163: -0.83 1.75 -3.16; Ga 70: -0.61 0.19 -4.11; In 21: -2.14 1.98 -1.54; O 112: 2.26 1.75 -2.28; Ga 50: -1.65 -2.72 -2.64; O 88: -2.13 -2.25 1.30; O 142: 0.87 2.38 2.26; O 119: -1.75 -1.16 -3.85; O 103: 1.63 -3.36 -1.55; In 28: -0.66 1.19 3.26; O 149: 3.30 -0.98 -2.19; O 126: 2.14 -2.73 1.22; Ga 62: 1.48 -1.95 2.84; In 0: 0.74 3.21 -2.40; In 27: -0.55 3.71 1.07", "about_this_form": ["The film doesn't go back once this defect is undone, so its changes include a lasting rearrangement."], "nuclei": [{"nucleus": "²H of atom 179", "is": "an H on metal", "neighbours_(and_how_many_O_each_metal_has)": "Ga at 1.65 Å (4 O), In at 2.18 Å (5 O); nearest O at 2.38 and 2.54 Å", "C_Q_MHz": {"r²SCAN": 0.053, "LAK": 0.055, "HSE06": 0.054}, "η": {"r²SCAN": 0.41, "LAK": 0.41, "HSE06": 0.4}}, {"nucleus": "¹⁷O of atom 126", "is": "the most changed O within 4 Å", "neighbours_(and_how_many_O_each_metal_has)": "Ga at 1.84 Å (4 O), Ga at 1.92 Å (4 O), In at 2.18 Å (5 O)", "from_the_defect_Å": 3.68, "in_the_perfect_film": "Ga at 1.87 Å (4 O), Ga at 1.94 Å (4 O), In at 2.29 Å (5 O), In at 2.42 Å (5 O)", "moved_from_there_Å": 0.13, "in_the_perfect_film_in_r²SCAN": {"C_Q_MHz": 2.43, "η": 0.75}, "C_Q_MHz": {"r²SCAN": 5.16, "LAK": 4.86, "HSE06": 5.33}, "η": {"r²SCAN": 0.4, "LAK": 0.4, "HSE06": 0.41}}, {"nucleus": "⁷¹Ga of atom 68", "is": "the nearest metal to an H on metal", "neighbours": "O at 1.89, 1.95, 1.97 and 1.98 Å; H at 1.65 Å; nearest metal Ga at 3.10 Å", "from_the_defect_Å": 1.65, "in_the_perfect_film": "O at 1.88, 1.89, 1.92, 1.97 and 2.10 Å; nearest metal Ga at 3.16 Å", "moved_from_there_Å": 0.13, "in_the_perfect_film_in_r²SCAN": {"C_Q_MHz": -16.4, "η": 0.63}, "C_Q_MHz": {"r²SCAN": 9.7, "LAK": 9.8, "HSE06": 10.0}, "η": {"r²SCAN": 0.92, "LAK": 0.92, "HSE06": 0.96}}], "other_atoms_within_4_Å": {"columns": "the atom (and its neighbours), its distance from the defect in Å, C_Q in MHz in the perfect film in r²SCAN, the same here in r²SCAN, LAK and HSE06, and η here in r²SCAN", "rows": ["In 9 (5 O and 1 H, was 5 O) 1.55 260 280 277 297 0.87", "O 109 (InGa2) 1.75 -4.17 5.67 5.29 5.90 0.23", "O 113 (In2Ga) 2.54 4.69 5.50 5.15 5.73 0.40", "O 129 (In2Ga2) 2.69 3.01 1.35 1.31 1.35 0.48", "O 138 (InGa2) 2.71 4.21 5.25 4.90 5.47 0.73", "Ga 60 (5 O) 2.82 13.5 16.5 16.5 17.0 0.46", "O 95 (In2Ga, was In3Ga) 2.83 4.54 4.97 4.69 5.16 0.16", "O 81 (In3) 2.86 5.62 4.65 4.22 4.93 0.33", "O 91 (In3Ga, was In2Ga) 2.91 4.45 2.26 2.19 2.34 0.84", "O 163 (In3Ga, was In2Ga) 3.09 3.33 2.61 2.47 2.66 0.73", "Ga 70 (4 O) 3.19 14.0 -20.9 -21.0 -21.6 0.68", "In 21 (5 O) 3.20 -149 -233 -232 -244 0.30", "O 112 (In3) 3.31 5.44 5.22 4.84 5.50 0.36", "Ga 50 (5 O) 3.33 14.9 -17.4 -17.5 -18.2 0.49", "O 88 (In2Ga2) 3.36 1.57 1.83 1.70 1.96 0.83", "O 142 (In3Ga) 3.39 2.72 2.24 2.06 2.40 0.52", "O 119 (InGa2) 3.43 5.57 4.99 4.64 5.20 0.74", "O 103 (In2Ga) 3.47 5.40 5.09 4.85 5.30 0.16", "In 28 (7 O, was 6 O) 3.53 240 128 127 135 0.08", "O 149 (In4) 3.55 -1.41 1.11 1.07 1.16 0.53", "Ga 62 (4 O) 3.75 26.8 21.4 21.4 22.3 0.91", "In 0 (6 O) 3.87 322 360 356 375 0.18", "In 27 (5 O) 3.89 52 136 136 143 0.54"]}, "run_times": ["r²SCAN ground state, with core levels and field gradients, in VASP, 2 runs (180 atoms): 613 to 672 s each on 16 vCPUs (AMD EPYC, Intel Xeon).", "LAK ground state, with core levels and field gradients, in VASP (180 atoms): 1,212 s on 16 vCPUs (AMD EPYC).", "HSE06 ground state, with core levels and field gradients, in VASP (180 atoms): 4,028 s on 16 vCPUs (AMD EPYC)."]}